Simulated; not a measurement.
{"kind": "the pinning of a ferroelectric domain wall by a point defect", "material": "LiNbO₃", "phase": "the lithium niobate structure (R3c, on hexagonal axes), whose non-polar parent is R-3c", "condition": "on its own relaxed lattice", "wall": "180° wall on (11-20), the Y wall", "defect": "F in place of O, with a charge of +1", "site": "at (0.625, 0.875, 0.25) of the non-polar parent's rhombohedral cell", "method": "Plane-wave PAW DFT at 0 K, with no applied field and no zero-point energy, in our DFT code, whose builds are named with the runs below. The main method is r²SCAN+rVV10, on whose forces the structures were relaxed. The periodic cell has 220 sites and two walls, and is 28 Å long. Its vectors are held at the clean cell's, midway through a step. The defect repeats every 8.9 Å along the wall, one to 82 Å², and every energy is for that area. A uniform background balances its charge, with no correction. Its images make a charged sheet, whose field can attract a wall that is more polarisable than a domain. One wall was put at 4 places, 2.6 Å apart. At each, the defect began on its own site, wherever the switching had carried that, and its diffusion wasn't searched. Deep in a domain the defect lies 8.0 Å or more from either wall. Each time DFT relaxed it, the learned potential PET-MAD then relaxed 11 shaken copies, and DFT tried the lowest other forms that it found, and those from the wall's other places, if any. A wall's stated distance leaves out any slide or lean of under a fifth of a step. At its lowest place, the host's moves and any empty site count from a clean cell whose wall lies only about there, which can shift them by 0.1 Å or more. A climbing elastic band joins each place to the next. It began on the clean wall's path, and on another too where PET-MAD found a lower one from other orders of the moving rows. The values in r²SCAN, PBEsol, LDA and HSE06 are single points on the main method's structures, stretched to each one's own lattice, which tend to agree better than separate relaxations would. A step has separate humps for Li's and Nb's crossings, and the LDA's higher one can differ from the main method's, so no barrier is given in the LDA, and its energies at the bands' tops may lie under its own tops. Our DFT code's energies are on a shifted 2×2×1 k-mesh, at a cutoff of 540 eV (510 in HSE06). Its search for lower electronic states was on for each of those points, which were closed shells, without spin.", "numerical_checks": "For 55 cases in AlN, GaN and ZnO, a cell of 1.5 or 2 times the area, with longer columns, changed 54 bindings by 0.012 eV on average (7% of their mean size, and 0.15 eV at most, though some under 0.04 eV rose by half or more), and one by 0.22 eV, or 46% (GaN's N vacancy with a charge of +3, which took another form in the wider cell). But the barrier through the defect, less the clean wall's, fell in 46 of the 47 that have one, on average by about 100% of its mean size, and in nine enough to change its sign. For three defects in PbTiO₃, at 2.25 times the area, those two changes were 27% and 87%. For six at HfO₂'s Pbca wall, at twice the area, they were 7% and 104%, and for a charged vacancy the second changed sign. At another of HfO₂'s (010) walls three bindings fell by 8 to 38%, most for a charged vacancy that had held the wall partway through a step. So barriers, and such bindings, hold only for the cell that is named. Other walls of fluorites, and the niobates, hadn't been compared so. In 16 cases VASP's bindings on the same structures differed by 4% on average. Three times as many shaken copies changed none of 15 defects in AlN, HfO₂ and PbTiO₃ by over 1 meV, but shakes can miss a lower form altogether. Only fluorites can have had such starts, and the method says if they did. ", "series": ["The 180° wall on (11-20), the Y wall, in LiNbO₃, on its own relaxed lattice, with a defect at (0.625, 0.875, 0.25) of the non-polar parent's rhombohedral cell, in a supercell of 220 sites, changing the defect"], "lab_check": "No measured barrier or binding energy was found, nor any directly measured wall energy, so those are unchecked. The main method met all three marks on walls' structure, which were set beforehand. Across LiNbO₃'s Y wall Nb's shift changes by 55.5 pm, against an imaged 55 (1% more), and goes from −90% to +90% in 4.8 Å, against 2.6 to 5.2 (arXiv:1807.06525). The Y wall is 11% lower than the X wall, and is the one that real domains favour (as quoted in arXiv:1611.02059).", "frame": "The wall lies in the xy plane, with the domain A above it and B below, and a step moves it upwards, so that B grows. From the non-polar parent, A's cations are shifted against its anions towards +x, and B's towards −x, and at a 90° wall both towards +z as well. A row is a line of atoms along x.", "meanings": "The binding energy is how far the lowest of the wall's places lies below the defect deep in the domain that it prefers. It's about zero or negative for a defect that repels the wall. The highest climb is the largest rise from any place to a later one as the wall passes, where steps beyond those calculated are taken to have the clean barrier.", "binding_energy_eV": {"r²SCAN+rVV10": 0.218, "r²SCAN": 0.213, "PBEsol": 0.177, "LDA": 0.179, "HSE06": 0.207}, "energy_deep_in_B_less_that_deep_in_A_eV": {"r²SCAN+rVV10": -0.019, "r²SCAN": -0.02, "PBEsol": -0.014, "LDA": -0.01, "HSE06": -0.02}, "clean_wall's_barrier_eV": {"r²SCAN+rVV10": 0.212, "r²SCAN": 0.214, "PBEsol": 0.172}, "barrier_of_the_step_through_the_defect_upwards_and_downwards_eV": {"r²SCAN+rVV10": [0.115, 0.262], "r²SCAN": [0.107, 0.244], "PBEsol": [0.092, 0.209], "HSE06": [0.097, 0.22]}, "highest_climb_to_pass_the_defect_upwards_and_downwards_eV": {"r²SCAN+rVV10": [0.43, 0.449], "r²SCAN": [0.427, 0.447], "PBEsol": [0.349, 0.363], "HSE06": [0.426, 0.446]}, "as_the_wall_passes": {"states": ["defect deep in A", "wall 4.8 Å below the defect", "top of band 1", "wall 2.3 Å below the defect", "top of band 2", "wall 0.3 Å above the defect", "top of band 3", "wall 2.9 Å above the defect", "defect deep in B"], "energies_eV": {"r²SCAN+rVV10": [0.0, -0.073, 0.103, -0.09, 0.026, -0.237, -0.037, -0.159, -0.019], "r²SCAN": [0.0, -0.073, 0.093, -0.096, 0.011, -0.233, -0.043, -0.158, -0.02], "PBEsol": [0.0, -0.061, 0.086, -0.075, 0.018, -0.192, -0.028, -0.134, -0.014], "LDA": [0.0, -0.057, 0.104, -0.053, 0.045, -0.189, -0.021, -0.128, -0.01], "HSE06": [0.0, -0.072, 0.079, -0.104, -0.007, -0.227, -0.049, -0.156, -0.02]}}, "in_r²SCAN+rVV10": {"clean_wall_energy_mJ_per_m2": 174, "single_domain": {"lattice_Å": {"a": 5.117, "c": 13.838}, "change_of_polarisation_as_the_wall_passes_by_Berry_phases_µC_per_cm2": 165.4}, "deep_in_A": {"F in place of O": {"distances_to_the_nearest_counter_ions_Å": [2.02, 2.15, 2.27, 2.27, 3.33, 3.45], "Bader_charge": -0.82}, "furthest_move_of_a_host_atom": "Nb, by 0.30 Å"}, "deep_in_B": {"F in place of O": {"distances_to_the_nearest_counter_ions_Å": [2.03, 2.15, 2.26, 2.31, 3.34, 3.44], "Bader_charge": -0.82}, "furthest_move_of_a_host_atom": "Nb, by 0.28 Å"}, "at_the_lowest_of_the_wall's_places": {"F in place of O": {"distances_to_the_nearest_counter_ions_Å": [1.99, 2.21, 2.23, 2.41, 2.5, 3.34], "Bader_charge": -0.84}, "furthest_move_of_a_host_atom": "Nb, by 0.17 Å"}}, "from_the_last_filled_level_to_the_first_empty_one_on_the_k-mesh_deep_in_A_deep_in_B_and_at_the_lowest_place_eV": {"r²SCAN+rVV10": [3.61, 3.59, 3.52], "HSE06": [4.6, 4.58, 4.5], "with_the_walls_and_no_defect": {"r²SCAN+rVV10": 3.61, "HSE06": 4.6}}, "structure_in_r²SCAN+rVV10": {"about": "The atoms within 3.9 Å of the defect at the lowest of the wall's places, in Å from it.", "atoms": ["F 0.000 0.000 0.000", "Li -0.669 -1.598 -0.986", "Nb 1.350 -0.082 1.752", "Nb -1.311 1.471 -1.038", "Li -1.734 -0.107 1.667", "Li 1.801 1.424 -0.983", "O -2.181 -0.101 -1.592", "O -0.062 -1.506 2.283", "O 0.117 1.226 -2.454", "O -0.091 1.157 2.515", "O 2.198 1.396 0.965", "O 2.305 -1.406 0.701", "O 0.106 2.781 -0.284", "O -2.253 1.531 0.671", "O -2.262 -1.728 0.626", "O 2.425 -0.230 -1.900", "O -0.006 -3.198 -0.002", "O 0.115 -1.618 -2.815", "Li 0.575 2.842 1.666", "Nb -1.036 -3.007 1.642", "Nb 1.032 -0.137 -3.485", "Nb 3.345 -1.599 -0.945"]}, "run_times": ["r²SCAN+rVV10 relaxation of the unit cell in our DFT code, with starts or steps proposed by the learned potential PET-MAD, and its Berry phases (10 atoms): 77 s on 8 vCPUs (AMD EPYC).", "r²SCAN+rVV10 relaxations and elastic bands of a clean wall in our DFT code, with starts or steps proposed by the learned potential PET-MAD (110 atoms): 1,343 s on 8 vCPUs (AMD EPYC).", "r²SCAN+rVV10 single points in our DFT code, with a search for lower electronic states, 3 runs (110 to 220 atoms): 279 to 2,428 s each on 16 vCPUs (AMD EPYC, Intel Xeon).", "r²SCAN+rVV10 relaxations and elastic bands of the clean wall in the defect's cell, in our DFT code, with starts or steps proposed by the learned potential PET-MAD (220 atoms): 1,283 s on 32 vCPUs (AMD EPYC).", "r²SCAN+rVV10 relaxations of the defect with the wall at one place, in our DFT code, with starts or steps proposed by the learned potential PET-MAD, 6 runs (220 atoms): 203 to 386 s each on 16 vCPUs (AMD EPYC).", "r²SCAN+rVV10 relaxations in our DFT code, where the defect's forms at the wall's places differed, from each other's: 6 s on 16 vCPUs (Intel Xeon).", "r²SCAN+rVV10 elastic bands of one step of the wall, in our DFT code, with starts or steps proposed by the learned potential PET-MAD, 3 runs (220 atoms): 2,350 to 3,134 s each on 16 vCPUs (Intel Xeon).", "r²SCAN relaxation of the unit cell in our DFT code, with starts or steps proposed by the learned potential PET-MAD, and its Berry phases (10 atoms): 94 s on 8 vCPUs (AMD EPYC).", "r²SCAN single points in our DFT code, with a search for lower electronic states, 2 runs (220 atoms): 487 to 1,802 s each on 16 vCPUs (AMD EPYC, Intel Xeon).", "PBEsol relaxation of the unit cell in our DFT code, with starts or steps proposed by the learned potential PET-MAD, and its Berry phases (10 atoms): 50 s on 8 vCPUs (AMD EPYC).", "PBEsol single points in our DFT code, with a search for lower electronic states, 2 runs (220 atoms): 149 to 244 s each on 16 vCPUs (AMD EPYC).", "LDA relaxation of the unit cell in our DFT code, with starts or steps proposed by the learned potential PET-MAD, and its Berry phases (10 atoms): 43 s on 8 vCPUs (AMD EPYC).", "LDA single points in our DFT code, with a search for lower electronic states, 2 runs (220 atoms): 140 to 900 s each on 16 vCPUs (AMD EPYC, Intel Xeon).", "HSE06 relaxation of the unit cell in our DFT code, with starts or steps proposed by the learned potential PET-MAD (10 atoms): 138 s on 8 vCPUs (AMD EPYC).", "HSE06 single points in our DFT code, with a search for lower electronic states (220 atoms): 99 s on one H200.", "HSE06 single points in our DFT code, with a search for lower electronic states (220 atoms): 156 s on one H100."]}